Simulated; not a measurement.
{"formula": "MgRuSi", "space_group": "P4/nmm", "property": "Mössbauer parameters", "of": {"nucleus": "99Ru"}, "method": {"name": "r²SCAN", "program": "dft", "known_error": "In our tests its isomer shifts missed 11 measured ones by 0.06 mm/s on average, of a range of 1.9."}, "notes": ["The parameters are for atoms at rest. Velocities are for the γ ray of 89.4 keV. The coupling is eQVzz, for the excited level's tabulated quadrupole moment Q of +231 mb (Stone, IAEA, INDC(NDS)-0833, 2021).", "The isomer shift is against Ru metal, from the density at the nucleus by a straight line that is fitted to the measured shifts of 11 sites. Four of those are complex ions, which we calculated in salts of our own choice. We haven't compared this nucleus's calculated couplings with measured ones."], "caution": "The crystal's structure or ground state is in some doubt; see the notes after the results.", "structure": {"origin_choice": 2, "cell": {"a": 4.122, "c": 5.882}, "sites": [["Mg", "2c", 0.25, 0.25, 0.3244], ["Ru", "2a", 0.75, 0.25, 0], ["Si", "2c", 0.25, 0.25, 0.7958]], "relaxed_in": "r²SCAN", "starting_structure": "a calculated one, made by putting other elements into a structure from the Materials Project or the Crystallography Open Database and relaxing it with the learned potential PET-OMat"}, "values": {"sites": {"Ru": {"isomer_shift_mm_per_s": -0.33, "quadrupole_coupling_mm_per_s": 0.67, "Vzz_1e21_V_per_m2": 8.71, "asymmetry": 0, "Vzz_axis": "along c"}}}, "ground_state": {"method": "r²SCAN", "program": "dft", "energy_above_hull_meV_per_atom": 11, "magnetic_order": "none"}, "notes_on_the_results": {"notes": ["By Löwdin's projections, Ru's d orbitals hold 7.77 electrons, and dxy + dx²−y² − (dxz + dyz)/2 − dz² is −0.27, with z along the axis of Vzz. These counts move charge from anions to cations, so they compare only between sites with like neighbours, and to about 0.03 electron. A positive imbalance makes Vzz more positive, but uneven p orbitals, which aren't counted, often outweigh it.", "The remaining notes are on the crystal's structure and ground state.", "The crystal lies 11 meV per atom above another structure of this formula, one from OQMD in space group Pnma."]}, "run_times": {"this_property": ["r²SCAN single point with electric field gradients (6 atoms, 3,920 k-points): 9 s on 16 vCPUs (AMD EPYC).", "r²SCAN single point with electric field gradients (6 atoms, 1,792 k-points): 13 s on 4 vCPUs (AMD EPYC).", "r²SCAN single point (6 atoms, 864 k-points): 11 s on 4 vCPUs (AMD EPYC).", "Together these used 4.0 vCPU-minutes."]}}